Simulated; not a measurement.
{"formula": "PbLu2S4", "space_group": "Pnma", "property": "refractive index and optical absorption", "method": {"name": "r²SCAN by independent particles, moved to HSE06's gap, without excitons, local fields, phonons or spin–orbit coupling", "program": "dft", "known_error": "In our tests on 54 crystals with direct gaps over 1.2 eV, it missed the refractive index measured below the gap by 3% on average, while Abbe numbers were about a quarter too high, and absorption near the edge was often only half the measured."}, "notes": ["If p, d or f levels of Pb form a band edge, spin–orbit coupling mixes them, which can brighten a weak or forbidden transition, though not one that parity forbids, and can shrink the spread between polarisations.", "The onsets share the error of HSE06's gap. In our tests on 56 compounds of Tl, Pb or Bi, HSE06 without spin–orbit coupling missed the measured gap by 0.5 eV on average, and was usually too wide.", "The remaining notes are on the crystal's structure and ground state.", "The gap in r²SCAN is typically 20 to 30% too narrow, by our tests.", "With spin–orbit coupling a gap in r²SCAN is usually too narrow, so it needn't be nearer the real one than the gap without."], "caution": "Some of these results are doubtful; see the notes after them.", "values": {"refractive_index_at_long_wavelengths": 2.65, "electronic_permittivity": 7.04, "refractive_index_at_589_nm": 2.84, "refractive_index_at_589_nm_by_polarisation": {"along a": 2.83, "along b": 2.84, "along c": 2.84}, "birefringence_at_long_wavelengths": 0.017, "birefringence_at_589_nm": 0.013, "abbe_number": 12, "onset_of_direct_absorption_at_1_per_μm_eV": 3.41, "onset_above_band_gap_eV": 0.56, "onset_of_direct_absorption_at_10_per_μm_eV": 3.72, "direct_absorption_at_589_nm_per_μm": 0, "efficiency_of_an_ideal_solar_cell_0.5_μm_thick_by_direct_absorption_percent": 1.6}, "structure": {"cell": {"a": 12.059, "b": 3.889, "c": 14.047}, "sites": [["Pb", "4c", 0.2525, 0.25, 0.1675], ["Lu", "4c", 0.0605, 0.25, 0.3858], ["Lu", "4c", 0.0859, 0.25, 0.9044], ["S", "4c", 0.0883, 0.25, 0.5732], ["S", "4c", 0.2973, 0.25, 0.8353], ["S", "4c", 0.3766, 0.25, 0.5323], ["S", "4c", 0.461, 0.25, 0.2827]], "relaxed_in": "r²SCAN", "starting_structure": "a calculated one from the Materials Project"}, "ground_state": {"method": "r²SCAN", "program": "dft", "energy_above_hull_meV_per_atom": 0, "magnetic_order": "none"}, "notes_on_the_results": {"notes": ["Every transition is moved up by 0.51 eV, which makes the least direct gap 3.13 eV, as in HSE06. The band gap in HSE06 is 2.85 eV, and without phonons nothing is absorbed between the two.", "The transition across r²SCAN's least direct gap, at Γ, is forbidden or nearly so: its Kane energy 2|p|²/m is under 0.01 eV. The first transition at that point whose mean Kane energy is 1 eV or more lies 0.36 eV higher.", "Some polarisation reaches 1 per μm at 3.29 eV, and at 3.49 eV all of them do, a spread of 0.20 eV. By axis, it is first reached at 3.29 eV along a, 3.49 eV along b and 3.41 eV along c.", "Up to 10 eV, the mean ε₂, smoothed by 0.1 eV, has a peak of 16 at 4.6 eV.", "Sunlight (AM1.5G) offers 2.8 mA/cm² above the band gap of 2.85 eV, of which a film 500 nm thick on a mirror, with no reflection at its front, absorbs 0.7 by direct transitions. With only the radiative loss of a perfect absorber with that gap, a film's efficiency would be 1.6%.", "Spin–orbit coupling, which is left out, narrows the least direct gap by 0.38 eV, and may move the onsets by as much. A solar cell's efficiency could be far from this one.", "The remaining notes are on the crystal's structure and ground state.", "The ground state's band edges weren't searched for again with spin–orbit coupling, so its gap with that may be too wide."]}, "run_times": {"this_property": ["HSE06 single point with band energies (28 atoms, 24 k-points, bands at 4 k-points): 30 s on 32 vCPUs (AMD EPYC).", "r²SCAN single point with independent-particle optics (28 atoms, 24 k-points, 337 bands, k·p interpolation between the k-points): 2.7 min on 4 vCPUs (AMD EPYC).", "r²SCAN single point with independent-particle optics (28 atoms, 24 k-points, 1 k-point for the optics, 95 empty bands): 53 s on 4 vCPUs (AMD EPYC).", "Together these used 30 vCPU-minutes."]}}